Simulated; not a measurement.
{"formula": "CrPt5Sb", "space_group": "P4/mmm", "property": "orbital make-up of the electronic states", "method": {"name": "r²SCAN, with Löwdin's projections of the states", "program": "our DFT code", "known_error": "In our tests on 61 crystals, our DFT code and VASP agreed within 0.05 eV on a centre and 1 point on a share nine times in ten, but another choice of orbitals often changes a share by 10 to 60% of itself, and typically moves a centre by 0.1 eV, or by 0.3 for an early metal's d and 0.7 for a metal's p."}, "notes": ["Our DFT code projects the states on free atoms' orbitals, made orthogonal by Löwdin's method, and our own script averages over energy, so counts and shares are approximate.", "A shell's centre is the mean energy of the middle 80% of its filled states, over all its element's atoms, and its marks are the means around their 10% and 90% points. Its count includes its share of the bonds, so a formally empty shell has one too.", "Energies are from the Fermi level, and states are counted down to −12 eV, or −17 for Cr 3d, Sb 5s and Sb 5p. A shell may have gaps between its marks, so its centre is a mean and needn't be a level. Weight in a distant band can pull a mark far out, and the centre too.", "Densities of states are of both spins, and are converged to about 5%, except beside narrow peaks and in dips. Those at the Fermi level are averaged over about 0.1 eV, so beside a steep edge they take in its tail.", "The rest of the states lies in shells that aren't named, such as most elements' outer s, or in no orbital, as between the atoms. Most metals' empty p shells aren't projected on, so their neighbours' counts and shares take in part of that weight.", "These states are calculated without spin–orbit coupling, which would split Pt 5d and Sb 5p.", "The remaining notes are on the crystal's structure and ground state.", "r²SCAN can give a metal moments that are too large, or that the real one lacks, and can choose the wrong order."], "structure": {"cell": {"a": 3.921, "c": 7.638}, "sites": [["Cr", "1a", 0, 0, 0], ["Pt", "1c", 0.5, 0.5, 0], ["Pt", "4i", 0, 0.5, 0.2569], ["Sb", "1d", 0.5, 0.5, 0.5]], "relaxed_in": "r²SCAN", "starting_structure": "a calculated one from the Alexandria database"}, "values": {"filled_shells": {"Cr 3d": {"electrons_per_atom": 4.8, "centre_eV": -1.94, "lower_mark_eV": -5.1, "upper_mark_eV": -0.2}, "Pt 5d": {"electrons_per_atom": 9.0, "centre_eV": -3.48, "lower_mark_eV": -5.8, "upper_mark_eV": -1.2}, "Sb 5s": {"electrons_per_atom": 1.6, "centre_eV": -10.61, "lower_mark_eV": -12.0, "upper_mark_eV": -3.8}, "Sb 5p": {"electrons_per_atom": 3.2, "centre_eV": -4.82, "lower_mark_eV": -7.4, "upper_mark_eV": -1.4}}, "states_at_the_fermi_level_per_eV_per_atom": 0.79, "mean_states_per_eV_per_atom_in_ranges_from_the_fermi_level": {"−1.5 to 0 eV": 0.9, "−0.3 to 0 eV": 0.85, "0 to 0.3 eV": 0.54, "0 to 1.5 eV": 0.44}, "shares_at_the_fermi_level_percent": {"Pt 5d": 46, "Cr 3d": 42, "Sb 5p": 4, "Sb 5s": 1, "the rest": 7}, "states_at_the_fermi_level_per_eV_per_atom_of_its_element": {"Cr 3d": 2.34, "Pt 5d": 0.51, "Sb 5s": 0.052, "Sb 5p": 0.2}}, "ground_state": {"method": "r²SCAN", "program": "our DFT code", "energy_above_hull_meV_per_atom": 0, "magnetic_order": "ferromagnetic"}, "notes_on_the_results": {"notes": ["Within 1.5 eV of the Fermi level the density of states, per eV and atom and averaged over about 0.1 eV, is highest (1.08) at −1.45 eV. Within 1.5 eV of the Fermi level it is lowest (0.37) at +1.15 eV."]}, "run_times": {"this_property": ["Our DFT code, r²SCAN single point with density of states (7 atoms, 405 k-points, 2,601-point k-mesh for the density of states, spin-polarised): 32 s on 16 vCPUs (AMD EPYC)."]}}